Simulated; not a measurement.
{"formula": "Ag3Zn3In", "space_group": "P6_3/m", "property": "electric field gradients and quadrupole couplings", "method": {"name": "r²SCAN", "program": "dft", "known_error": "In our tests on 74 crystals, 83 quadrupole couplings of various elements lay typically 10% from the measured ones, and within 25% four times in five, though small ones can be far off."}, "notes": ["The gradients are for atoms at rest. Vzz is the tensor's principal value of largest size. A coupling is the size of eQVzz/h, for the isotope's tabulated quadrupole moment Q (Stone, IAEA, INDC(NDS)-0833, 2021).", "Spin–orbit coupling is left out, which can move the gradients at and beside In. In our tests it moved some heavy elements' by next to nothing, and Bi's in Bi₂Se₃ by over half."], "caution": "Some of these results are doubtful; see the notes after them.", "values": {"sites": {"Ag": {"Vzz_1e21_V_per_m2": -1.68, "asymmetry": 0.44}, "Zn": {"Vzz_1e21_V_per_m2": -1.5, "asymmetry": 0.0, "isotope": "67Zn", "quadrupole_coupling_size_MHz": 4.41, "highest_NQR_line_MHz": 1.32}, "In": {"Vzz_1e21_V_per_m2": -1.93, "asymmetry": 0.0, "Vzz_axis": "along c", "isotope": "115In", "quadrupole_coupling_size_MHz": 36.1, "highest_NQR_line_MHz": 6.02}}}, "structure": {"cell": {"a": 7.6, "c": 4.652}, "sites": [["Ag", "6h", 0.4544, 0.0922, 0.25], ["Zn", "6h", 0.0414, 0.8188, 0.25], ["In", "2c", "1/3", "2/3", 0.25]], "relaxed_in": "r²SCAN", "starting_structure": "a calculated one from the Alexandria database"}, "ground_state": {"method": "r²SCAN", "program": "dft", "energy_above_hull_meV_per_atom": 35, "magnetic_order": "none"}, "notes_on_the_results": {"notes": ["At In, a coarser mesh of k-points changes the gradient by 15%.", "By Löwdin's projections, In's p orbital along the axis of Vzz holds 1.03 electrons, and the two across it 1.05 each on average. These counts move charge from anions to cations, so they compare only between sites with like neighbours, and to about 0.03 electron. In our tests an imbalance of under 0.2 electron followed the gradient poorly.", "At Ag and Zn, a coarser mesh of k-points may change the gradient by up to a quarter, or by 0.04 × 10²¹ V/m² where it is small."]}, "run_times": {"this_property": ["r²SCAN single point with electric field gradients, 2 runs (14 atoms): 7 s (539 k-points) and 24 s (1,050 k-points) on 16 vCPUs (Intel Xeon).", "r²SCAN single point (14 atoms, 539 k-points): 9 s on 16 vCPUs (AMD EPYC).", "Together these used 11 vCPU-minutes."]}}